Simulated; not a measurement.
{"formula": "DyMn12", "space_group": "I-4m2", "property": "surface energy and work function", "of": {"face": "(1 0 1)", "terminations": ["half a plane of Mn, with DyMn2 at 1.32 Å beneath it as cut", "half a plane of Mn, with Mn at 0.37 Å and 2 Mn at 0.74 Å beneath it as cut"]}, "method": {"name": "r²SCAN on a slab", "program": "our DFT code", "known_error": "In our r²SCAN tests on four faces of Fe and Ni, work functions were 0.25 to 1.0 eV too low, and Fe's mean surface energy matched measurement; other magnets' are untested."}, "notes": ["The slab was started in the crystal's magnetic order, and no other was tried at the face.", "The surface stress is rough: in our test on one face of a metal, it went from 0.8 to 1.9 N/m with the mesh and the thickness.", "The moments are sizes, for each element's outermost atoms, however deep those lie. Each is within a sphere whose radius is about 0.4 of its atom's shortest bond, so a change in that bond at the face changes the value by that alone.", "The cut leaves half of one plane on each side, and a face that ends in a whole plane can have very different values.", "The cut breaks 34.1 Mn–Mn (2.51 to 2.89 Å) and 14.9 Dy–Mn (3.13 to 3.44 Å) bonds per nm², for the two new faces together.", "The slab's two sides differ, so its energy and stress are their means, and any pair of numbers is in the order of the terminations.", "The slab is bare and stoichiometric. A learned potential (PET-OMat) chose its cut and starting positions, from which r²SCAN relaxed it, with its middle held. A reconstruction may have been missed, and no other thickness was tried.", "The remaining notes are on the crystal's structure and ground state.", "Dy is calculated as trivalent, with its 4f electrons held in the core, so their moment and levels are left out. Its PAW file is pslibrary's, regenerated with an added f projector that was set by agreement with VASP.", "r²SCAN can give a metal moments that are too large, or that the real one lacks, and can choose the wrong order.", "r²SCAN's large moments on Mn made several metals' volumes over 5% too large in our tests."], "caution": "The crystal's structure or ground state is in some doubt; see the notes after the results.", "structure": {"cell": {"a": 9.056, "c": 5.036}, "sites": [["Dy", "2a", 0, 0, 0], ["Mn", "8h", 0.2462, 0.7462, 0.25], ["Mn", "8i", 0.2243, 0, 0.5276], ["Mn", "8i", 0.3518, 0, 0.0363]], "relaxed_in": "r²SCAN", "starting_structure": "a measured one from the Crystallography Open Database", "slab": {"atoms": 78, "thickness_A": 13.2, "surface_cell": {"a": 9.06, "b": 10.36, "gamma": 90.0}}}, "values": {"mean_surface_energy_J_per_m2": 1.72, "work_function_eV": [3.81, 4.17], "mean_tensile_surface_stress_averaged_over_directions_N_per_m": 0.6, "outer_atoms_move_out_from_slab_middle_A": [{"Mn": -0.23}, {"Mn": 0.08}], "moment_within_spheres_of_topmost_atoms_μB": [{"Mn": 4.09}, {"Mn": 4.02}], "their_moment_within_spheres_in_the_crystal_μB": [{"Mn": 3.67}, {"Mn": 3.67}]}, "ground_state": {"method": "r²SCAN", "program": "our DFT code", "energy_above_hull_meV_per_atom": 12, "magnetic_order_without_4f_moments": "antiferromagnetic", "kind_of_order_is_decided_in_this_method": false}, "notes_on_the_results": {"notes": ["Another cut of this face gives 1.77 J/m², as the mean of its two sides.", "The remaining notes are on the crystal's structure and ground state.", "Its volume ends 18% larger than in the measured structure from which it began, which is beyond the usual error.", "The crystal's relaxation began in space group I4/mmm with 13 atoms in the primitive cell, and didn't keep that symmetry.", "The magnetic order is undecided, since the runs disagree on how the lowest states rank.", "Against the structure on which the magnetic orders were first compared, the lowest one's relaxation strains the crystal by up to 1.8% and shifts atoms by up to 0.19 Å."]}, "run_times": {"this_property": ["The learned potential PET-OMat, first guess at the structure, which DFT may not use (26 atoms): 9 s on 4 vCPUs (Intel Xeon).", "The learned potential PET-OMat, screening and relaxations of candidate slabs, 3 runs (at most 96 atoms): from 38 s (1 face) to 2.4 min (6 faces) on 16 vCPUs, summing to 4.2 min.", "Our DFT code, r²SCAN relaxation in a fixed cell, 4 runs (spin-polarised, cell with vacuum): from 10 min (52 atoms, 32 k-points, 6 steps) to 29 min (78 atoms, 16 k-points, 8 steps) on 16 vCPUs (Intel Xeon), summing to 69 min.", "Our DFT code, r²SCAN single point, 7 runs (spin-polarised): from 6.0 min (26 atoms, 528 k-points) to 15 min (52 atoms, 55 k-points, cell with vacuum) on 16 vCPUs, summing to 72 min.", "Together these used 39 vCPU-hours.", "These runs were for 4 cuts of its faces together."]}}